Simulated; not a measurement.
{"formula": "Sr3Mg2Ga9", "space_group": "Immm", "property": "relaxed structure and formation energy", "method": {"name": "r²SCAN", "program": "dft", "known_error": "On alloys and other crystals with few anions or none in our tests, it missed measured formation enthalpies by 0.05 eV per atom and volumes by 1.5% on average. Its competing phases and elements may have used any of our builds. Put on one zero, their energies agreed within 0.13 meV per atom in nine of ten, but about one magnetic run in fifty ended in another state."}, "notes": ["A learned potential took the relaxation's first steps, and DFT finished it. No distortion of lower symmetry was looked for, except any that an order of spins or orbitals brings, so the crystal may be unstable against one.", "The hull is built from a list of measured and predicted phases of these elements, in the same method. Most of those were relaxed by a learned potential and then loosely by DFT, which in a few left the potential's cell as it was.", "The states at the Fermi level are averaged over about 0.1 eV.", "A label such as Sr1 counts that element's sites, in the structure's order.", "The formation energy is relative to fcc Sr (ferromagnetic in r²SCAN, unlike the real metal; the moments lower that metal by about 8 meV per Sr atom), hcp Mg and α-Ga.", "Our list of phases has no other structure of this formula, so none was compared."], "values": {"formation_energy_eV_per_atom": -0.43, "energy_above_hull_meV_per_atom": 48, "cohesive_energy_eV_per_atom": 2.88, "band_gap_eV": 0.0, "states_at_fermi_level_per_eV_per_atom": 0.33, "unenhanced_sommerfeld_coefficient_mJ_per_K2_per_mol_of_atoms": 0.79, "density_g_per_cm3": 5.16, "volume_Å3_per_atom": 21.58, "magnetic_order": "none", "dimensions_of_bonding": 3, "is_polar": false, "nearest_neighbours_Å": {"Ga–Ga": 2.63, "Mg–Ga": 2.82, "Sr–Ga": 3.22}, "neighbours": {"Sr1": "12 Ga (4 at 3.39 and 8 at 3.43 Å) and 4 Mg at 3.76 Å", "Sr2": "12 Ga (8 at 3.22, 2 at 3.44 and 2 at 3.51 Å) and 2 Mg at 3.32 Å", "Mg": "8 Ga (2 at 2.82, 2 at 2.94 and 4 at 3.04 Å) and 4 Sr (2 at 3.32 and 2 at 3.76 Å)", "Ga1": "4 Mg at 2.94 Å, 4 Ga at 3.02 Å and 4 Sr at 3.51 Å [cuboctahedron]", "Ga2": "4 Ga (2 at 2.63, 1 at 2.73 and 1 at 3.02 Å), 2 Mg at 3.04 Å and 4 Sr (2 at 3.22, 1 at 3.39 and 1 at 3.44 Å)", "Ga3": "4 Ga (2 at 2.63, 1 at 2.64 and 1 at 2.73 Å), 1 Mg at 2.82 Å and 4 Sr (2 at 3.22 and 2 at 3.43 Å)"}, "shortest_distances_of_other_pairs_Å": {"Mg–Mg": 3.82}, "lowest_mixture_of_other_formulas": [{"formula": "SrMgGa3", "space_group": "I-4m2", "share_of_atoms": 0.714, "formation_energy_eV_per_atom": -0.46, "structure_is_by_analogy": true}, {"formula": "SrGa4", "space_group": "I4/mmm", "share_of_atoms": 0.179, "formation_energy_eV_per_atom": -0.479, "structure_is_from": "the Materials Project"}, {"formula": "SrGa2", "space_group": "P6/mmm", "share_of_atoms": 0.107, "formation_energy_eV_per_atom": -0.602, "structure_is_from": "the Materials Project"}], "energy_above_that_mixture_meV_per_atom": 48}, "structure": {"cell": {"a": 4.457, "b": 9.877, "c": 13.726}, "sites": [["Sr", "2a", 0, 0, 0], ["Sr", "4i", 0, 0, 0.3026], ["Mg", "4h", 0, 0.1934, 0.5], ["Ga", "2d", 0.5, 0, 0.5], ["Ga", "8l", 0, 0.2742, 0.1484], ["Ga", "8l", 0, 0.3661, 0.3364]], "relaxed_in": "r²SCAN", "before_relaxation": {"source": "a calculated one from the Alexandria database", "space_group": "Immm", "cell": {"a": 4.487, "b": 10.086, "c": 13.783}, "sites": [["Sr", "2a", 0, 0, 0], ["Sr", "4i", 0, 0, 0.304], ["Mg", "4h", 0, 0.1974, 0.5], ["Ga", "2d", 0.5, 0, 0.5], ["Ga", "8l", 0, 0.274, 0.1466], ["Ga", "8l", 0, 0.3676, 0.3356]]}}, "notes_on_the_results": {"notes": ["The relaxed crystal is itself among the listed phases, one from Alexandria.", "No moments survive from a start with parallel spins."]}, "run_times": {"relaxation_and_ground_state": ["The learned potential PET-MAD, first guess at the structure, which DFT may not use (14 atoms): 14 s on 4 vCPUs (AMD EPYC).", "r²SCAN single point, 2 runs (14 atoms): 15 s (135 k-points, light settings) and 20 s (45 k-points, spin-polarised) on 4 vCPUs (AMD EPYC).", "r²SCAN single point, 2 runs (14 atoms): 10 s (288 k-points) and 12 s (135 k-points, spin-polarised, light settings) on 16 vCPUs (AMD EPYC).", "r²SCAN relaxation (14 atoms, 135 k-points, 6 steps): 16 s on 16 vCPUs (AMD EPYC).", "r²SCAN single point with band energies (14 atoms, 144 k-points, bands at 148 k-points): 23 s on 16 vCPUs (AMD EPYC).", "Together these used 20 vCPU-minutes."]}}